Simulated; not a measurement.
{"formula": "TlMnNpCl6", "space_group": "P-31c", "property": "altermagnetism and spin splitting", "method": {"name": "r²SCAN+U (U = 1.7 eV on Mn and 1 eV on Np)", "program": "dft", "known_error": "Its classing of a given order agreed with a second analysis for all 137 antiferromagnets in our tests, so it is as sure as the calculated order and structure."}, "notes": ["These values belong to the calculated collinear order, which may well not be the real one, and another order would have others.", "The values leave out spin–orbit coupling.", "The remaining notes are on the crystal's structure and ground state.", "The moments on neptunium are the spins alone, without the orbital moment, which opposes the spin and is usually as large or larger. The real moments on neptunium, and their order, may be quite different, or they may vanish.", "In our tests on five chlorides and bromides, the gap in r²SCAN with a U was up to 1.5 eV too narrow.", "With spin–orbit coupling a gap in r²SCAN+U is usually too narrow, so it needn't be nearer the real one than the gap without.", "r²SCAN+U can choose the wrong magnetic order, or give one to a crystal that really has none."], "caution": "The crystal's structure or ground state is in some doubt; see the notes after the results.", "structure": {"cell": {"a": 6.977, "c": 13.556}, "sites": [["Tl", "2b", 0, 0, 0], ["Mn", "2c", "1/3", "2/3", 0.25], ["Np", "2d", "2/3", "1/3", 0.25], ["Cl", "12i", 0.0225, 0.3809, 0.141]], "relaxed_in": "r²SCAN+U (U = 1.7 eV on Mn and 1 eV on Np)", "starting_structure": "a calculated one from the Alexandria database"}, "values": {"is_altermagnet": false, "largest_spin_moment_within_a_sphere_μB": 4.51}, "ground_state": {"method": "r²SCAN+U", "program": "dft", "energy_above_hull_meV_per_atom": 56, "magnetic_order": "antiferromagnetic", "kind_of_order_is_decided_in_this_method": false}, "notes_on_the_results": {"notes": ["In the calculated order, spins are opposed in all of the Mn–Np pairs at 4.03 Å. The real crystal's pattern can be another.", "It isn't an altermagnet, since an inversion takes one spin's atoms to the other's, which makes the two spins' bands the same at every k-point. None of the orders that were searched is one.", "The remaining notes are on the crystal's structure and ground state.", "The magnetic order is undecided, since the lowest states are too close to rank with confidence."]}}